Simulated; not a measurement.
{"formula": "FeP3O9", "space_group": "Cc", "property": "electric field gradients and quadrupole couplings", "method": {"name": "r²SCAN+U (U = 2.5 eV on Fe)", "program": "dft", "known_error": "In our tests on 74 crystals, none a known magnet or with a U, 83 quadrupole couplings lay typically 10% from the measured ones, but small ones can be far off, and in four salts with nearly degenerate d orbitals Fe's Mössbauer splittings were mostly 1.6 to 3 times too large."}, "notes": ["The gradients are for atoms at rest. Vzz is the tensor's principal value of largest size. A coupling is the size of eQVzz/h, for the isotope's tabulated quadrupole moment Q (Stone, IAEA, INDC(NDS)-0833, 2021). A site's number counts its element's sites in the structure's order.", "The gradients are those of the magnetic state, whose order, uneven filling of the orbitals or slight distortion can give a site a gradient or an asymmetry that the structure's symmetry forbids. Where it makes a site's atoms differ, the largest is given. An NQR line leaves out the hyperfine field of that order, which would split it.", "The remaining notes are on the crystal's structure and ground state.", "In our tests on oxides, the gap in r²SCAN with a U missed measured ones by 0.5 eV on average, and was about as often too wide as too narrow.", "r²SCAN+U can choose the wrong magnetic order, or give one to a crystal that really has none."], "caution": "Some of these results are doubtful; see the notes after them.", "structure": {"cell": {"a": 13.205, "b": 19.171, "c": 9.456, "beta": 126.96}, "sites": [["Fe", "4a", 0, 0.0786, 0], ["Fe", "4a", 0.0022, 0.4108, 0.0027], ["Fe", "4a", 0.4811, 0.2564, 0.9662], ["P", "4a", 0.1295, 0.1949, 0.3043], ["P", "4a", 0.131, 0.1365, 0.8134], ["P", "4a", 0.1442, 0.4728, 0.8358], ["P", "4a", 0.2245, 0.3552, 0.708], ["P", "4a", 0.2522, 0.3136, 0.256], ["P", "4a", 0.266, 0.0206, 0.7769], ["P", "4a", 0.3479, 0.1379, 0.6556], ["P", "4a", 0.352, 0.1989, 0.1529], ["P", "4a", 0.3627, 0.469, 0.6765], ["O", "4a", 0.0184, 0.2132, 0.3006], ["O", "4a", 0.0314, 0.1084, 0.8261], ["O", "4a", 0.0477, 0.4644, 0.8683], ["O", "4a", 0.0883, 0.1688, 0.6427], ["O", "4a", 0.1004, 0.1622, 0.1405], ["O", "4a", 0.1265, 0.4691, 0.2187], ["O", "4a", 0.1294, 0.3073, 0.565], ["O", "4a", 0.1329, 0.3365, 0.0843], ["O", "4a", 0.1511, 0.0141, 0.1232], ["O", "4a", 0.1523, 0.401, 0.761], ["O", "4a", 0.2168, 0.1435, 0.4647], ["O", "4a", 0.2163, 0.1912, 0.9675], ["O", "4a", 0.2209, 0.26, 0.3548], ["O", "4a", 0.232, 0.0772, 0.8652], ["O", "4a", 0.2622, 0.4079, 0.6158], ["O", "4a", 0.2813, 0.4763, 0.021], ["O", "4a", 0.3329, 0.0625, 0.709], ["O", "4a", 0.3348, 0.2712, 0.2159], ["O", "4a", 0.3383, 0.3672, 0.3875], ["O", "4a", 0.3399, 0.3254, 0.8723], ["O", "4a", 0.3546, 0.1903, 0.7773], ["O", "4a", 0.3654, 0.0225, 0.4297], ["O", "4a", 0.3743, 0.1428, 0.2775], ["O", "4a", 0.3958, 0.5013, 0.3451], ["O", "4a", 0.4514, 0.21, 0.1268], ["O", "4a", 0.4544, 0.1377, 0.6417], ["O", "4a", 0.4718, 0.4462, 0.6792]], "relaxed_in": "r²SCAN+U (U = 2.5 eV on Fe)", "starting_structure": "a measured one from the Crystallography Open Database"}, "values": {"sites": {"Fe1": {"Vzz_1e21_V_per_m2": 1.9, "asymmetry": 0.66}, "Fe2": {"Vzz_1e21_V_per_m2": 2.15, "asymmetry": 0.0}, "Fe3": {"Vzz_1e21_V_per_m2": -0.8, "asymmetry": 0.84}, "P1": {"Vzz_1e21_V_per_m2": -6.75, "asymmetry": 0.64}, "P2": {"Vzz_1e21_V_per_m2": -6.71, "asymmetry": 0.64}, "P3": {"Vzz_1e21_V_per_m2": -6.68, "asymmetry": 0.54}, "P4": {"Vzz_1e21_V_per_m2": -6.69, "asymmetry": 0.81}, "P5": {"Vzz_1e21_V_per_m2": -6.7, "asymmetry": 0.78}, "P6": {"Vzz_1e21_V_per_m2": -6.57, "asymmetry": 0.83}, "P7": {"Vzz_1e21_V_per_m2": -6.55, "asymmetry": 0.56}, "P8": {"Vzz_1e21_V_per_m2": -6.65, "asymmetry": 0.59}, "P9": {"Vzz_1e21_V_per_m2": -6.57, "asymmetry": 0.69}, "O1": {"Vzz_1e21_V_per_m2": 9.69, "asymmetry": 0.16, "Vzz_axis": "towards a neighbouring P", "isotope": "17O", "quadrupole_coupling_size_MHz": 6.0, "highest_NQR_line_MHz": 1.79}, "O2": {"Vzz_1e21_V_per_m2": 9.95, "asymmetry": 0.1, "Vzz_axis": "towards a neighbouring P", "isotope": "17O", "quadrupole_coupling_size_MHz": 6.16, "highest_NQR_line_MHz": 1.84}, "O3": {"Vzz_1e21_V_per_m2": 9.85, "asymmetry": 0.09, "Vzz_axis": "towards a neighbouring P", "isotope": "17O", "quadrupole_coupling_size_MHz": 6.1, "highest_NQR_line_MHz": 1.83}, "O4": {"Vzz_1e21_V_per_m2": 10.0, "asymmetry": 0.32, "Vzz_axis": "towards a neighbouring P", "isotope": "17O", "quadrupole_coupling_size_MHz": 6.2, "highest_NQR_line_MHz": 1.82}, "O5": {"Vzz_1e21_V_per_m2": 9.32, "asymmetry": 0.31, "Vzz_axis": "towards a neighbouring P", "isotope": "17O", "quadrupole_coupling_size_MHz": 5.77, "highest_NQR_line_MHz": 1.7}, "O6": {"Vzz_1e21_V_per_m2": 10.1, "asymmetry": 0.09, "Vzz_axis": "towards a neighbouring P", "isotope": "17O", "quadrupole_coupling_size_MHz": 6.28, "highest_NQR_line_MHz": 1.88}, "O7": {"Vzz_1e21_V_per_m2": 10.1, "asymmetry": 0.1, "Vzz_axis": "towards a neighbouring P", "isotope": "17O", "quadrupole_coupling_size_MHz": 6.26, "highest_NQR_line_MHz": 1.87}, "O8": {"Vzz_1e21_V_per_m2": 9.56, "asymmetry": 0.21, "Vzz_axis": "towards a neighbouring P", "isotope": "17O", "quadrupole_coupling_size_MHz": 5.92, "highest_NQR_line_MHz": 1.76}, "O9": {"Vzz_1e21_V_per_m2": 10.2, "asymmetry": 0.04, "Vzz_axis": "towards a neighbouring P", "isotope": "17O", "quadrupole_coupling_size_MHz": 6.3, "highest_NQR_line_MHz": 1.89}, "O10": {"Vzz_1e21_V_per_m2": 14.9, "asymmetry": 0.22, "Vzz_axis": "at 16° to its shortest bond (to P)", "isotope": "17O", "quadrupole_coupling_size_MHz": 9.21, "highest_NQR_line_MHz": 2.74}, "O11": {"Vzz_1e21_V_per_m2": 14.6, "asymmetry": 0.32, "Vzz_axis": "at 18° to its shortest bond (to P)", "isotope": "17O", "quadrupole_coupling_size_MHz": 9.04, "highest_NQR_line_MHz": 2.66}, "O12": {"Vzz_1e21_V_per_m2": 14.7, "asymmetry": 0.35, "Vzz_axis": "at 18° to its shortest bond (to P)", "isotope": "17O", "quadrupole_coupling_size_MHz": 9.11, "highest_NQR_line_MHz": 2.67}, "O13": {"Vzz_1e21_V_per_m2": 14.5, "asymmetry": 0.29, "Vzz_axis": "at 20° to its shortest bond (to P)", "isotope": "17O", "quadrupole_coupling_size_MHz": 8.95, "highest_NQR_line_MHz": 2.64}, "O14": {"Vzz_1e21_V_per_m2": 14.3, "asymmetry": 0.29, "Vzz_axis": "at 18° to its shortest bond (to P)", "isotope": "17O", "quadrupole_coupling_size_MHz": 8.84, "highest_NQR_line_MHz": 2.61}, "O15": {"Vzz_1e21_V_per_m2": 14.3, "asymmetry": 0.29, "Vzz_axis": "at 21° to its shortest bond (to P)", "isotope": "17O", "quadrupole_coupling_size_MHz": 8.83, "highest_NQR_line_MHz": 2.61}, "O16": {"Vzz_1e21_V_per_m2": 14.4, "asymmetry": 0.4, "Vzz_axis": "at 21° to its shortest bond (to P)", "isotope": "17O", "quadrupole_coupling_size_MHz": 8.9, "highest_NQR_line_MHz": 2.59}, "O17": {"Vzz_1e21_V_per_m2": 14.8, "asymmetry": 0.27, "Vzz_axis": "at 17° to its shortest bond (to P)", "isotope": "17O", "quadrupole_coupling_size_MHz": 9.17, "highest_NQR_line_MHz": 2.71}, "O18": {"Vzz_1e21_V_per_m2": 14.5, "asymmetry": 0.26, "Vzz_axis": "at 16° to its shortest bond (to P)", "isotope": "17O", "quadrupole_coupling_size_MHz": 8.95, "highest_NQR_line_MHz": 2.65}, "O19": {"Vzz_1e21_V_per_m2": 10.1, "asymmetry": 0.19, "Vzz_axis": "towards a neighbouring P", "isotope": "17O", "quadrupole_coupling_size_MHz": 6.28, "highest_NQR_line_MHz": 1.87}, "O20": {"Vzz_1e21_V_per_m2": 9.7, "asymmetry": 0.15, "Vzz_axis": "towards a neighbouring P", "isotope": "17O", "quadrupole_coupling_size_MHz": 6.01, "highest_NQR_line_MHz": 1.79}, "O21": {"Vzz_1e21_V_per_m2": 9.57, "asymmetry": 0.12, "Vzz_axis": "towards a neighbouring P", "isotope": "17O", "quadrupole_coupling_size_MHz": 5.92, "highest_NQR_line_MHz": 1.77}, "O22": {"Vzz_1e21_V_per_m2": 9.81, "asymmetry": 0.19, "Vzz_axis": "towards a neighbouring P", "isotope": "17O", "quadrupole_coupling_size_MHz": 6.07, "highest_NQR_line_MHz": 1.81}, "O23": {"Vzz_1e21_V_per_m2": 9.96, "asymmetry": 0.09, "Vzz_axis": "towards a neighbouring P", "isotope": "17O", "quadrupole_coupling_size_MHz": 6.17, "highest_NQR_line_MHz": 1.85}, "O24": {"Vzz_1e21_V_per_m2": 9.43, "asymmetry": 0.37, "Vzz_axis": "towards a neighbouring P", "isotope": "17O", "quadrupole_coupling_size_MHz": 5.84, "highest_NQR_line_MHz": 1.71}, "O25": {"Vzz_1e21_V_per_m2": 9.75, "asymmetry": 0.09, "Vzz_axis": "towards a neighbouring P", "isotope": "17O", "quadrupole_coupling_size_MHz": 6.03, "highest_NQR_line_MHz": 1.81}, "O26": {"Vzz_1e21_V_per_m2": 9.59, "asymmetry": 0.04, "Vzz_axis": "towards a neighbouring P", "isotope": "17O", "quadrupole_coupling_size_MHz": 5.94, "highest_NQR_line_MHz": 1.78}, "O27": {"Vzz_1e21_V_per_m2": 9.62, "asymmetry": 0.14, "Vzz_axis": "towards a neighbouring P", "isotope": "17O", "quadrupole_coupling_size_MHz": 5.96, "highest_NQR_line_MHz": 1.78}}}, "ground_state": {"method": "r²SCAN+U", "program": "dft", "energy_above_hull_meV_per_atom": 0, "magnetic_order": "antiferromagnetic"}, "notes_on_the_results": {"notes": ["By Löwdin's projections, O10's p orbital along the axis of Vzz holds 1.48 electrons, and the two across it 1.82 each on average; O12's p orbital along the axis of Vzz holds 1.48 electrons, and the two across it 1.82 each on average; O17's p orbital along the axis of Vzz holds 1.48 electrons, and the two across it 1.82 each on average. These counts move charge from anions to cations, so they compare only between sites with like neighbours, and to about 0.03 electron. In our tests such counts followed large changes of a gradient, but not always those of about 10%.", "Where the asymmetry is near 1, Vzz's sign and axis say little."]}, "run_times": {"this_property": ["r²SCAN+U single point with electric field gradients (78 atoms, 45 k-points, spin-polarised): 16 min on 16 vCPUs (AMD EPYC).", "r²SCAN+U single point (78 atoms, 45 k-points, spin-polarised): 9.7 min on 16 vCPUs (AMD EPYC).", "Together these used 6.9 vCPU-hours."]}}